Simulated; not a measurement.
{"formula": "Ti2Co3Si2", "space_group": "R3m", "property": "electric field gradients and quadrupole couplings", "method": {"name": "r²SCAN", "program": "dft", "known_error": "In our tests on 74 crystals, none a known magnet or with a U, 83 quadrupole couplings lay typically 10% from the measured ones, but small ones can be far off, and in four salts with nearly degenerate d orbitals Fe's Mössbauer splittings were mostly 1.6 to 3 times too large."}, "notes": ["The gradients are for atoms at rest. Vzz is the tensor's principal value of largest size. A coupling is the size of eQVzz/h, for the isotope's tabulated quadrupole moment Q (Stone, IAEA, INDC(NDS)-0833, 2021). A site's number counts its element's sites in the structure's order.", "The gradients are those of the magnetic state, whose order, uneven filling of the orbitals or slight distortion can give a site a gradient or an asymmetry that the structure's symmetry forbids. Where it makes a site's atoms differ, the largest is given. An NQR line leaves out the hyperfine field of that order, which would split it.", "The remaining notes are on the crystal's structure and ground state.", "r²SCAN puts the magnetic metals Cr, Fe and Co too low in energy beside many of their compounds, so one that has been made can seem unstable, most of all where that element is among its competing phases.", "r²SCAN can give a metal moments that are too large, or that the real one lacks, and can choose the wrong order."], "caution": "The crystal's structure or ground state is in some doubt; see the notes after the results.", "structure": {"cell": {"a": 3.96, "c": 19.391}, "sites": [["Ti", "3a", 0, 0, 0], ["Ti", "3a", 0, 0, 0.488], ["Co", "3a", 0, 0, 0.1216], ["Co", "3a", 0, 0, 0.6166], ["Co", "3a", 0, 0, 0.8717], ["Si", "3a", 0, 0, 0.2473], ["Si", "3a", 0, 0, 0.7425]], "relaxed_in": "r²SCAN", "starting_structure": "a guess, made by putting other elements into another crystal's structure, and relaxing or resizing it with learned potentials"}, "values": {"sites": {"Ti1": {"Vzz_1e21_V_per_m2": -4.66, "asymmetry": 0.0, "isotope": "49Ti", "quadrupole_coupling_size_MHz": 27.8, "highest_NQR_line_MHz": 5.96}, "Ti2": {"Vzz_1e21_V_per_m2": 3.51, "asymmetry": 0.0, "isotope": "49Ti", "quadrupole_coupling_size_MHz": 21.0, "highest_NQR_line_MHz": 4.49}, "Co1": {"Vzz_1e21_V_per_m2": 1.59, "asymmetry": 0.0, "Vzz_axis": "along c (along its bonds to Si and Ti)", "isotope": "59Co", "quadrupole_coupling_size_MHz": 16.1, "highest_NQR_line_MHz": 3.45}, "Co2": {"Vzz_1e21_V_per_m2": -0.7, "asymmetry": 0.0, "Vzz_axis": "along c (along its bonds to Si and Ti)", "isotope": "59Co", "quadrupole_coupling_size_MHz": 7.12, "highest_NQR_line_MHz": 1.53}, "Co3": {"Vzz_1e21_V_per_m2": -0.85, "asymmetry": 0.0, "Vzz_axis": "along c (along its bonds to Si and Ti)", "isotope": "59Co", "quadrupole_coupling_size_MHz": 8.66, "highest_NQR_line_MHz": 1.85}, "Si1": {"Vzz_1e21_V_per_m2": 1.53, "asymmetry": 0.0}, "Si2": {"Vzz_1e21_V_per_m2": -0.2, "asymmetry": 0.0}}}, "ground_state": {"method": "r²SCAN", "program": "dft", "energy_above_hull_meV_per_atom": 48, "magnetic_order": "ferromagnetic", "kind_of_order_is_decided_in_this_method": false}, "notes_on_the_results": {"notes": ["By Löwdin's projections, Co1's d orbitals hold 7.98 electrons, and dxy + dx²−y² − (dxz + dyz)/2 − dz² is +0.04, with z along the axis of Vzz; Co2's d orbitals hold 8.00 electrons, and dxy + dx²−y² − (dxz + dyz)/2 − dz² is −0.02, with z along the axis of Vzz; Co3's d orbitals hold 7.93 electrons, and dxy + dx²−y² − (dxz + dyz)/2 − dz² is −0.04, with z along the axis of Vzz. These counts move charge from anions to cations, so they compare only between sites with like neighbours, and to about 0.03 electron. A positive imbalance makes Vzz more positive, but uneven p orbitals, which aren't counted, often outweigh it.", "At Ti1, Ti2, Si1 and Si2, a coarser mesh of k-points may change the gradient by up to a quarter, or by 0.04 × 10²¹ V/m² where it is small.", "The remaining notes are on the crystal's structure and ground state.", "The magnetic order is undecided, since the lowest states are too close to rank with confidence."]}, "run_times": {"this_property": ["r²SCAN single point with electric field gradients, 2 runs (7 atoms, spin-polarised): 47 s (2,048 k-points) and 1.8 min (5,324 k-points) on 16 vCPUs (AMD EPYC).", "r²SCAN single point (7 atoms, 1,600 k-points, spin-polarised): 45 s on 16 vCPUs (AMD EPYC).", "Together these used 53 vCPU-minutes."]}}